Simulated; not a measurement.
{"material": "amorphous Al₀.₉Sn₀.₁O₁.₅₅ on 4H-SiC", "family": "amorphous insulators on GaN and silicon carbide", "design": {"channel": "4H-SiC", "host": "Al", "guest": "Sn", "share": 0.1, "nitrogen": 0}, "what": "one cell of amorphous Al₀.₉Sn₀.₁O₁.₅₅", "formula": "Al44Sn5O76", "method": "Quenched from the melt with the learned potential PET-MAD, which also gave the vibrations, and relaxed with its cell in r²SCAN (our DFT code). The gap with vibrations is from one snapshot, so its difference from the gap at rest is noisy. A gap is at Γ. It passes over one filled level for every 20 anions, and up to as many empty ones that are spread over fewer than ten atoms. Our DFT code is version 0.2.0, and VASP is version 6.6.1, in our patched build r10. PET-MAD gives forces in two ways, as the gradient of its energy and by a quicker direct prediction, which needn't agree with it. This cell was quenched with the gradient, and the glasses in the method's own check against measurements with the direct forces. The optical permittivity is from r²SCAN in VASP.", "check_against_measurements": {"summary": "Barriers for holes were compared with 18 photoemission values from three groups, mostly of simple oxides on GaN. A change of insulator within one group's values was 0.63 eV off, against 1.03 eV for predicting no change, but among the metal oxides alone it was hardly better than predicting no change. Barriers for electrons failed the same check (1.6 eV off, no better than no change), and oxynitrides, the interface's own dipole and the other properties are unchecked.", "properties": {"barrier for holes": {"bar": "missed, with an error in a change of 0.63 eV, where 0.5 was allowed and predicting no change gives 1.03", "least_change_taken_as_resolved": "0.65 eV"}}, "failed": {"barrier for electrons": "an error in a change of 1.63 eV, against a bar of 0.50 and 1.60 for predicting no change"}}, "known_limit": "Against 12 measured cases on GaN and SiC, ten of this method's conduction edges were within about 0.8 eV, as often high as low. MgO's was about 3 eV too low, and that of an oxide of Al and Ti 1.5 eV too high. So a change in the barrier for electrons between insulators was no better than predicting none.", "caveats": ["By our own rule, a cell is partly crystallised if its cations' strongest Bragg peak is over half a perfect crystal's. Glassy ones have 0.15 to 0.4 of it, and some lie between.", "The hybrid's gaps of these glasses can miss those of real films by about 2 eV either way. Silica's is 9.9 eV against a measured 8.9 (Afanas'ev and Stesmans, 2000), and MgO's barriers on GaN are 2.3 eV for holes and 0.1 for electrons, against a measured 1.2 and 2.8 (Supardan and colleagues, 2019)."], "quench_ps": 13.8, "partly_crystallised": false, "density_g_cm3": 3.433, "optical_permittivity_zz": 2.845, "gap_ev": {"r2scan": 3.222, "hse06": 4.324, "dielectric_dependent_pbe0": 6.098, "dielectric_dependent_pbe0_with_vibrations": 5.708}, "cations": {"Al": {"anions_around": 4.477, "median_bond_angstrom": 1.802}, "Sn": {"anions_around": 5.6, "median_bond_angstrom": 2.046}}, "largest_force_left_ev_angstrom": 0.044, "structure_from_learned_potential": {"lattice_angstrom": [[11.332, 0.0, 0.0], [0.0, 11.332, 0.0], [0.0, 0.0, 11.332]], "sites_fractional": [["Al", 0.4572, 0.821, 0.4605], ["O", 0.1622, 0.9051, 0.088], ["O", 0.9666, 0.3321, 0.1768], ["O", 0.6283, 0.1745, 0.0218], ["Al", 0.0356, 0.2407, 0.5749], ["Al", 0.9929, 0.4972, 0.155], ["O", 0.5574, 0.0949, 0.223], ["Al", 0.6677, 0.71, 0.6257], ["Al", 0.2835, 0.1737, 0.0137], ["Al", 0.3584, 0.6434, 0.8614], ["Al", 0.6031, 0.5973, 0.8473], ["O", 0.829, 0.5111, 0.7872], ["O", 0.7138, 0.3346, 0.6013], ["O", 0.5047, 0.2972, 0.2929], ["O", 0.472, 0.6157, 0.7512], ["Al", 0.7381, 0.4701, 0.5083], ["Al", 0.5166, 0.127, 0.3659], ["O", 0.0719, 0.3775, 0.5023], ["Al", 0.1699, 0.6061, 0.2273], ["Al", 0.9381, 0.4637, 0.6951], ["O", 0.4795, 0.9824, 0.4505], ["Al", 0.5058, 0.0007, 0.1104], ["O", 0.9023, 0.1598, 0.5059], ["O", 0.4534, 0.0, 0.7734], ["O", 0.6848, 0.979, 0.8913], ["O", 0.6923, 0.5673, 0.9824], ["O", 0.9993, 0.1053, 0.2642], ["Sn", 0.7797, 0.8761, 0.7725], ["O", 0.3116, 0.3136, 0.0699], ["O", 0.6506, 0.924, 0.123], ["O", 0.8851, 0.5157, 0.5521], ["O", 0.1924, 0.3056, 0.2721], ["O", 0.5441, 0.7823, 0.3323], ["Al", 0.9969, 0.5758, 0.4566], ["O", 0.2195, 0.9405, 0.3356], ["O", 0.1203, 0.6695, 0.4923], ["O", 0.5748, 0.8154, 0.5612], ["O", 0.1353, 0.1436, 0.0842], ["O", 0.5976, 0.4326, 0.8298], ["Al", 0.7715, 0.9382, 0.0223], ["Al", 0.1948, 0.8432, 0.9456], ["O", 0.919, 0.9753, 0.7807], ["O", 0.481, 0.6245, 0.9744], ["Al", 0.6186, 0.3081, 0.9303], ["Al", 0.7996, 0.6246, 0.2951], ["Al", 0.5676, 0.5305, 0.0693], ["Sn", 0.2982, 0.0608, 0.7421], ["Al", 0.8656, 0.8274, 0.4672], ["Al", 0.2845, 0.624, 0.4749], ["Al", 0.2173, 0.5093, 0.7336], ["O", 0.0627, 0.8211, 0.6666], ["O", 0.3213, 0.7601, 0.9657], ["O", 0.3089, 0.3492, 0.4442], ["O", 0.9857, 0.3155, 0.7065], ["O", 0.3924, 0.0722, 0.0386], ["O", 0.7809, 0.3296, 0.9577], ["Al", 0.0606, 0.9721, 0.7292], ["O", 0.2205, 0.3516, 0.7027], ["O", 0.8945, 0.6886, 0.4011], ["Al", 0.5939, 0.0571, 0.7882], ["Al", 0.8159, 0.4812, 0.9334], ["O", 0.0992, 0.1284, 0.701], ["O", 0.305, 0.5307, 0.6009], ["O", 0.1522, 0.4981, 0.1146], ["O", 0.0668, 0.7542, 0.9135], ["Al", 0.599, 0.341, 0.7034], ["Al", 0.5833, 0.2469, 0.1645], ["O", 0.9326, 0.5475, 0.0116], ["Al", 0.544, 0.624, 0.338], ["Al", 0.6712, 0.8489, 0.2622], ["O", 0.2214, 0.9578, 0.5956], ["O", 0.243, 0.6814, 0.7598], ["O", 0.8385, 0.5021, 0.2141], ["O", 0.1821, 0.95, 0.8339], ["Sn", 0.272, 0.0598, 0.46], ["O", 0.282, 0.5046, 0.8835], ["Al", 0.0815, 0.2337, 0.2006], ["O", 0.3404, 0.1642, 0.5976], ["Al", 0.7826, 0.2047, 0.0488], ["Al", 0.216, 0.416, 0.9977], ["O", 0.1171, 0.1444, 0.4662], ["Sn", 0.9387, 0.7243, 0.0396], ["Sn", 0.019, 0.0121, 0.1122], ["O", 0.1001, 0.345, 0.926], ["O", 0.0635, 0.5555, 0.7239], ["Al", 0.1503, 0.8245, 0.53], ["O", 0.7875, 0.3502, 0.4034], ["Al", 0.9941, 0.0646, 0.4168], ["Al", 0.2687, 0.8751, 0.2058], ["O", 0.7476, 0.7305, 0.2046], ["Al", 0.1676, 0.4105, 0.3876], ["O", 0.3078, 0.7806, 0.4856], ["Al", 0.4065, 0.7181, 0.0987], ["O", 0.5958, 0.2145, 0.7951], ["O", 0.5, 0.6039, 0.1896], ["O", 0.4197, 0.8719, 0.1511], ["O", 0.6806, 0.9997, 0.6655], ["Al", 0.6326, 0.9684, 0.5186], ["O", 0.5621, 0.3771, 0.0672], ["O", 0.2544, 0.5426, 0.3455], ["Al", 0.761, 0.2269, 0.4968], ["O", 0.7427, 0.2527, 0.1924], ["O", 0.2744, 0.7175, 0.1942], ["O", 0.6817, 0.5626, 0.3797], ["O", 0.0457, 0.5062, 0.3215], ["Al", 0.4693, 0.5425, 0.6103], ["O", 0.806, 0.7881, 0.6073], ["O", 0.026, 0.6679, 0.1806], ["O", 0.8662, 0.0769, 0.0346], ["Al", 0.1205, 0.2659, 0.7967], ["O", 0.4736, 0.3822, 0.6245], ["O", 0.4526, 0.6124, 0.4631], ["Al", 0.3483, 0.2935, 0.3026], ["O", 0.6693, 0.728, 0.7794], ["O", 0.6363, 0.5594, 0.5996], ["O", 0.2527, 0.1813, 0.861], ["O", 0.3609, 0.1418, 0.3384], ["Al", 0.092, 0.704, 0.7641], ["O", 0.8195, 0.8077, 0.9413], ["Al", 0.8327, 0.3555, 0.2584], ["Al", 0.33, 0.3257, 0.5941], ["O", 0.9065, 0.8824, 0.1269], ["O", 0.6446, 0.1286, 0.4623], ["O", 0.9968, 0.9141, 0.4602], ["O", 0.7405, 0.9061, 0.4008]]}, "structure_after_r2scan": {"lattice_angstrom": [[11.198, -0.008, 0.133], [-0.008, 11.322, 0.094], [0.133, 0.094, 11.436]], "sites_fractional": [["Al", 0.458, 0.8127, 0.4587], ["O", 0.1639, 0.9071, 0.0863], ["O", 0.9735, 0.3321, 0.1806], ["O", 0.6329, 0.1734, 0.0243], ["Al", 0.0359, 0.2348, 0.5791], ["Al", 0.9935, 0.4968, 0.1521], ["O", 0.5559, 0.0939, 0.2242], ["Al", 0.6671, 0.7084, 0.6276], ["Al", 0.2876, 0.1773, 0.0116], ["Al", 0.3563, 0.6459, 0.8597], ["Al", 0.6019, 0.5949, 0.8478], ["O", 0.8275, 0.514, 0.786], ["O", 0.7107, 0.332, 0.6014], ["O", 0.5109, 0.2985, 0.2949], ["O", 0.4728, 0.6166, 0.7502], ["Al", 0.7369, 0.4677, 0.5065], ["Al", 0.5196, 0.1232, 0.3676], ["O", 0.0726, 0.369, 0.503], ["Al", 0.168, 0.6056, 0.2277], ["Al", 0.9371, 0.4626, 0.6936], ["O", 0.4768, 0.9774, 0.4515], ["Al", 0.5106, 0.0031, 0.1089], ["O", 0.9018, 0.1552, 0.5097], ["O", 0.4496, 0.999, 0.7751], ["O", 0.6844, 0.9812, 0.8895], ["O", 0.6912, 0.5666, 0.9806], ["O", 0.0018, 0.1053, 0.2672], ["Sn", 0.7784, 0.8761, 0.7707], ["O", 0.3115, 0.3188, 0.0569], ["O", 0.6569, 0.9283, 0.1226], ["O", 0.8842, 0.5129, 0.5511], ["O", 0.2015, 0.3083, 0.2754], ["O", 0.5486, 0.7828, 0.3286], ["Al", 0.9939, 0.5781, 0.4544], ["O", 0.225, 0.9474, 0.3274], ["O", 0.1161, 0.6682, 0.4943], ["O", 0.5735, 0.8118, 0.5604], ["O", 0.1412, 0.147, 0.0889], ["O", 0.595, 0.4311, 0.8314], ["Al", 0.7754, 0.9449, 0.0171], ["Al", 0.1916, 0.8421, 0.9459], ["O", 0.9154, 0.9799, 0.7692], ["O", 0.4779, 0.6206, 0.9731], ["Al", 0.6179, 0.3062, 0.9317], ["Al", 0.8023, 0.6229, 0.2921], ["Al", 0.5649, 0.5279, 0.0688], ["Sn", 0.2943, 0.0623, 0.7446], ["Al", 0.8645, 0.8263, 0.4652], ["Al", 0.2811, 0.6264, 0.4738], ["Al", 0.2171, 0.5114, 0.7335], ["O", 0.0552, 0.8157, 0.6719], ["O", 0.3208, 0.7608, 0.9633], ["O", 0.3119, 0.3555, 0.4503], ["O", 0.9825, 0.3136, 0.7079], ["O", 0.3982, 0.0778, 0.039], ["O", 0.7824, 0.3315, 0.9548], ["Al", 0.0619, 0.97, 0.7243], ["O", 0.221, 0.3534, 0.7047], ["O", 0.8914, 0.6885, 0.3989], ["Al", 0.5915, 0.0566, 0.7882], ["Al", 0.8179, 0.483, 0.9317], ["O", 0.1007, 0.1301, 0.7027], ["O", 0.3041, 0.5379, 0.6012], ["O", 0.1537, 0.5003, 0.1136], ["O", 0.0638, 0.7522, 0.9186], ["Al", 0.596, 0.3415, 0.7067], ["Al", 0.5857, 0.2455, 0.1657], ["O", 0.9317, 0.5488, 0.0117], ["Al", 0.5446, 0.6249, 0.3336], ["Al", 0.678, 0.8499, 0.2581], ["O", 0.2116, 0.9542, 0.5999], ["O", 0.2408, 0.6854, 0.7607], ["O", 0.839, 0.4987, 0.2148], ["O", 0.1773, 0.9481, 0.8332], ["Sn", 0.2743, 0.0502, 0.4624], ["O", 0.2795, 0.5068, 0.8799], ["Al", 0.0904, 0.235, 0.2059], ["O", 0.3403, 0.1607, 0.5985], ["Al", 0.7877, 0.2078, 0.0469], ["Al", 0.2118, 0.4181, 0.9933], ["O", 0.1196, 0.139, 0.4685], ["Sn", 0.9298, 0.7254, 0.0453], ["Sn", 0.022, 0.0165, 0.114], ["O", 0.0938, 0.3485, 0.9246], ["O", 0.062, 0.5545, 0.7259], ["Al", 0.1435, 0.8201, 0.5364], ["O", 0.7874, 0.347, 0.4039], ["Al", 0.996, 0.0627, 0.4187], ["Al", 0.2711, 0.8772, 0.2013], ["O", 0.7548, 0.7298, 0.1987], ["Al", 0.1684, 0.4113, 0.3901], ["O", 0.3028, 0.7836, 0.4838], ["Al", 0.4059, 0.7184, 0.0942], ["O", 0.5926, 0.2139, 0.7983], ["O", 0.5003, 0.6048, 0.1878], ["O", 0.4235, 0.8711, 0.144], ["O", 0.6759, 0.9973, 0.6643], ["Al", 0.6298, 0.9646, 0.5199], ["O", 0.5624, 0.3748, 0.0685], ["O", 0.2556, 0.5458, 0.346], ["Al", 0.7603, 0.2241, 0.4995], ["O", 0.747, 0.2512, 0.1906], ["O", 0.2723, 0.7191, 0.1918], ["O", 0.6811, 0.5607, 0.3771], ["O", 0.0465, 0.5065, 0.3239], ["Al", 0.4674, 0.5452, 0.6104], ["O", 0.8049, 0.7883, 0.6053], ["O", 0.0207, 0.6657, 0.1811], ["O", 0.8731, 0.0813, 0.0286], ["Al", 0.1169, 0.2679, 0.7985], ["O", 0.4712, 0.384, 0.6279], ["O", 0.4529, 0.6213, 0.4621], ["Al", 0.355, 0.2957, 0.3159], ["O", 0.6694, 0.7271, 0.7797], ["O", 0.6358, 0.559, 0.5975], ["O", 0.2494, 0.1809, 0.8626], ["O", 0.3647, 0.1457, 0.3502], ["Al", 0.0875, 0.7015, 0.7709], ["O", 0.8203, 0.8127, 0.9399], ["Al", 0.8349, 0.3516, 0.2595], ["Al", 0.3299, 0.3212, 0.5968], ["O", 0.907, 0.8875, 0.1239], ["O", 0.6446, 0.1251, 0.463], ["O", 0.9994, 0.9102, 0.4611], ["O", 0.742, 0.9052, 0.3973]]}, "run_times": ["r²SCAN and HSE06 on the channel's crystal in our DFT code (8 atoms): 8 s on 16 vCPUs (Intel Xeon).", "melt and quench of the insulator on the channel with PET-MAD, 10 runs (292 atoms): 1,385 to 2,320 s each on 16 vCPUs (AMD EPYC).", "r²SCAN relaxation of the stack in our DFT code, 10 runs (388 atoms): 195 to 873 s each on 16 vCPUs (AMD EPYC, Intel Xeon).", "melt, quench and vibrations of the glass with PET-MAD, on its energy's gradient, 6 runs (125 atoms): 2,498 to 5,514 s each on 4 vCPUs (AMD EPYC, Intel Xeon).", "r²SCAN relaxation of the glass in our DFT code, 6 runs (125 atoms): 71 to 887 s each on 16 vCPUs (AMD EPYC, Intel Xeon).", "levels of the glass in our DFT code, once with HSE06 and twice with dielectric-dependent PBE0, 6 runs (125 atoms): 195 to 324 s each on 16 vCPUs (AMD EPYC)."]}